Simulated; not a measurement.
{"formula": "PdSi", "space_group": "Pnma", "property": "Seebeck coefficient against doping and temperature", "of": {"carriers": "electrons"}, "method": {"name": "Boltzmann equation at a constant relaxation time, on HSE06's bands with spin–orbit coupling, as our own script fitted them to its levels and r²SCAN's", "program": "The DFT code and BoltzTraP2 26.3.1", "known_error": "In our tests on five undoped semimetals at 300 K, it had the wrong sign in two, and missed the measured coefficients by 8 to 79 μV/K, while it gave another, Fe₂VAl, a false gap of about 1 eV. In later tests with the DFT code on ScAs and WSi₂, whose bands overlap by over 1 eV, it had the right signs, and missed their small coefficients by up to 7 μV/K. Our only test on a doped crystal whose bands overlap by over 0.1 eV in r²SCAN was Cu₃SbSe₄, which is really a semiconductor, and there it missed measured coefficients by up to 370 μV/K."}, "notes": ["Each mass is that of one parabolic band with as many electrons and the same conductivity or Seebeck coefficient. Those are of the electrons alone, and count the undoped crystal's own among them.", "The values without an axis are for grains of all orientations side by side.", "While one sign of carrier conducts, the coefficient depends on how the relaxation time changes with energy, and not on its length. The second set of values has scattering in proportion to the density of states, which in doped crystals missed measurements by more, nearly always falling short, and sometimes had the wrong sign. Among undoped semimetals it had the measured sign in CoSi, NbP, NbAs, TaAs and ScAs, but on r²SCAN's bands not in Fe₂VAl.", "Doping only moves the Fermi level in the static crystal's bands, which is crude at 10²¹ per cm³. Phonon drag and polarons are left out, and whether the crystal can be so doped or so heated isn't calculated."], "caution": "Some of these results are doubtful; see the notes after them.", "structure": {"cell": {"a": 5.582, "b": 3.451, "c": 6.132}, "sites": [["Pd", "4c", 0.0029, 0.25, 0.1912], ["Si", "4c", 0.1761, 0.25, 0.5723]], "relaxed_in": "r²SCAN", "starting_structure": "a measured one from the Crystallography Open Database"}, "values": {"seebeck_coefficient_microvolt_per_K": null}, "ground_state": {"method": "r²SCAN", "program": "dft", "energy_above_hull_meV_per_atom": 2, "magnetic_order": "none"}, "notes_on_the_results": {"notes": ["The interpolation misses further points by about 22 meV, which is more than our check allows. So the figures are only a guide, and aren't counted as this crystal's values.", "The bands are r²SCAN's, corrected by a fit to HSE06's own levels at 60 k-points. Near the edges the fit misses a point that is left out of it by about 9 meV, on average.", "The bands have an overlap of 2.52 eV, against an overlap of 2.21 eV in r²SCAN with spin–orbit coupling. A narrow gap or an overlap can change much with the method, and these results with it. HSE06 was made self-consistent on a thin k-mesh, which can widen a narrow gap by about 0.05 eV.", "Within 0.3 eV of their bottom, the conduction bands have minima at a point near k = (0, 0.44, 0.13) (4 valleys). Here k is in the reciprocal axes of the conventional cell. Valleys with a barrier of under 15 meV between them count as one.", "BoltzTraP2 interpolated the bands from 838 k-points that symmetry leaves distinct, and misses further points in and around the overlap by about 22 meV.", "If the real crystal has a gap, even HSE06 may leave it too narrow or closed, since the structure was relaxed without one, which can move the bonds that set it.", "The undoped crystal's own electrons and holes change the coefficient by 10 μV/K or more up to 10²¹ per cm³ at 300 K, up to 10²¹ at 600 K and up to 10²¹ at 900 K, and the second set's often at heavier doping and lower temperature too. Those values hang on the overlap, and on giving electrons and holes the same relaxation time.", "The undoped values hang on the overlap, and the coefficient above all on the assumption that electrons and holes have the same relaxation time. At 300, 600 and 900 K the two sets disagree even in its sign, so the bands alone don't settle it.", "The highest power factor is sought among the dopings of 10¹⁷ to 10²¹ per cm³ that give the coefficient the carriers' own sign, and leave the Fermi level within 0.5 eV of the overlap. At 600 and 900 K it is still rising at one of those limits. At 300, 600 and 900 K its coefficient is under 100 μV/K in size, so the carriers' own conduction of heat would leave a poor thermoelectric."]}, "run_times": {"this_property": ["r²SCAN+SOC single point with band energies, 11 runs (8 atoms, 450 k-points): from 11 s (bands at 12 k-points) to 23 s (bands at 126 k-points) on 16 vCPUs (AMD EPYC), summing to 3.1 min.", "Gaussian-process model of a hybrid's correction to the bands, 4 runs: 1 s each on 4 vCPUs, summing to 4 s.", "HSE06+SOC single point with band energies, 3 runs (8 atoms, 45 k-points, light settings): from 3.3 min to 3.9 min (both of those: bands at 15 k-points) on 16 vCPUs (AMD EPYC), summing to 11 min.", "BoltzTraP2, band interpolation and Boltzmann transport (8 atoms, 10 bands, 838 irreducible k-points): 36 s on 4 vCPUs (Intel Xeon).", "BoltzTraP2, band interpolation and search for valleys (8 atoms, 10 bands, 838 irreducible k-points): 32 s on 4 vCPUs (Intel Xeon).", "Together these used 3.8 vCPU-hours."]}}